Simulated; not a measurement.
{"formula": "Co4N", "space_group": "Pm-3m", "property": "pair of antisites", "of": {"defect": "Co and N on each other's sites", "ends_as": "another defect, in which an exchanged atom lies far from the site that it was given", "charge": 0}, "method": {"name": "r²SCAN supercell, relaxed in a fixed cell", "program": "dft", "known_error": "It wasn't checked against measurement; in seven tests a larger cell changed it by up to 0.34 eV, and may change it by more where the two atoms aren't neighbours or leave their sites."}, "notes": ["Those differ slightly, which adds to the error of any difference between the runs, and can by itself fail a check.", "Two nearby atoms of unlike elements, from among Co and N, were exchanged in a ferromagnetic supercell of 80 atoms that repeats every 10.5 Å, and all atoms were relaxed in the fixed cell.", "An element's sites are numbered in the order in which the structure lists them.", "The remaining notes are on the crystal's structure and ground state.", "r²SCAN can give a metal moments that are too large, or that the real one lacks, and can choose the wrong order.", "r²SCAN puts the magnetic metals Cr, Fe and Co too low in energy beside many of their compounds, so this crystal's energy above the hull may be too high."], "caution": "Some of these results are doubtful; see the notes after them.", "structure": {"cell": {"a": 3.704}, "sites": [["Co", "1a", 0, 0, 0], ["Co", "3c", 0, 0.5, 0.5], ["N", "1b", 0.5, 0.5, 0.5]], "relaxed_in": "r²SCAN", "starting_structure": "a calculated one from the Materials Cloud three-dimensional crystals database, as copied in the data set Massive Atomic Diversity"}, "values": {"energy_to_exchange_two_nearby_atoms_eV": 5.21}, "ground_state": {"method": "r²SCAN", "program": "dft", "energy_above_hull_meV_per_atom": 94, "magnetic_order": "ferromagnetic"}, "notes_on_the_results": {"notes": ["The cheapest pair is Co1–N (3.21 Å), whose exchange takes 5.21 eV.", "The exchanged N ends 1.0 Å and the exchanged Co ends 2.2 Å from the site that it was given, so the energy is that of what the swap turns into, and not of a plain pair of antisites. The distances that shorten by 0.4 Å or more, to under 3.6 Å, are 1 Co–Co from 3.21 to 2.02 Å, 3 Co–Co from 2.62 to 2.21 Å, 3 Co–N from 2.62 to 1.78 Å, 1 Co–N from 3.21 to 2.10 Å, 6 Co–Co from 4.14 to 2.69 Å, 3 Co–Co from 3.70 to 3.17 Å and 12 more, which may include new bonds. Besides, 1 N and 2 Co move by 1.0 to 2.2 Å.", "The exchanged atoms' moments: Co +2.0 μB, against +2.1 on its own site. Each is counted in a sphere whose size follows the atom's shortest bond, so part of a change can come from that. It changes the crystal's net moment by −0.89 μB.", "A learned potential (PET-OMat) gave DFT its first guess. It also pushed the atoms around this pair to look for other minima, and the lowest that it reached in that way went back in DFT. A further pair was relaxed only with that potential, which puts Co2–N (1.85 Å) higher, though it can misrank them. The relaxation kept any symmetry that the pair has, which may be all that stops its atoms from going back."]}, "run_times": {"this_property": ["The learned potential PET-OMat, relaxations of a supercell with an antisite pair (80 atoms, 2 defect positions): 47 s on 16 vCPUs (Intel Xeon).", "r²SCAN relaxation in a fixed cell, 3 runs (80 atoms, 3×3×3 k-mesh, spin-polarised): from 4.5 min (7 steps) to 10 min (6 steps) on 16 vCPUs (AMD EPYC), summing to 21 min.", "r²SCAN single point, 2 runs (80 atoms, 3×3×3 k-mesh, spin-polarised): 17 to 34 min each on 16 vCPUs (AMD EPYC).", "r²SCAN single point, 2 runs (5 atoms, spin-polarised): 7 s (432 k-points) and 17 s (3,456 k-points) on 4 vCPUs (AMD EPYC).", "r²SCAN single point (80 atoms, 6×6×6 k-mesh, spin-polarised): 15 min on 16 vCPUs (AMD EPYC).", "Together these used 23 vCPU-hours.", "Its runs, timed or not, include those on the perfect crystal."]}}